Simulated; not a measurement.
{"property": "how strain changes a hop's barrier", "host": "zinc-blende ZnS", "formula": "ZnS", "defect": "an interstitial Cl", "symbol": "Cl_i", "method": "Plane-wave PAW DFT, in a supercell of 256 sites with one k-point away from Γ, Gaussian smearing of 0.01 eV and no symmetry, at 0 K and without vibrations, dispersion or spin–orbit coupling. The starts are the lowest form and the highest saddle of the lowest path for long-range travel that a search with elastic bands had found in r²SCAN, without strain and with an older build. r²SCAN relaxed the atoms to 0.005 eV/Å without strain, and to 0.01 at each strain of the series. The saddle, to twice those forces, came from a minimum-mode search that tested its curvature and order once but not its ends, and was mostly followed by relaxations across that mode and our own Newton steps along it. HSE06 and PBEsol each moved the atoms again, without strain. Each method has its own lattice and elastic constants, and its cutoff's middle is 450 eV in r²SCAN, 390 eV in HSE06 and 390 eV in PBEsol. Each relaxed cell was searched for lower electronic states. A strained one starts from the unstrained structure and magnetic order, so another form may come lower under strain. Dipoles come from the stress less the perfect supercell's, averaged over the defect's own symmetry. Charged formation energies have Kumagai and Oba's correction, with r²SCAN's static permittivity and its slope in the strain. Their dipoles take the band edge's own slope, in place of the program's estimated offset. A barrier is a plain difference of energies.", "known_error": "This kind missed its check against measurements. The main methods missed five measured migration volumes, all small, by 93% of their mean size on average. Only one was in a host with a gap, germanium, where r²SCAN has the right sign but over twice the size. No saddle's anisotropy was checked. A migration volume can depend on the supercell's size, mostly in oxides and Ge. In r²SCAN a larger supercell changed 13 of 77 migration volumes by over 10% and 0.5 Å³, with a median of 19% among those. Ten of them were among the 32 in oxides, and two among the five in Ge.", "definitions": "Strain and stress are positive in tension. The conventional cell's a lies along x and its b in the plane of x and y, and tensors are listed as xx, yy, zz, yz, xz and xy. The elastic dipole is minus the formation energy's slope in the strain, with the atoms' chemical potentials fixed. The relaxation volume is that energy's slope in the pressure, where 1 Å³ is 6.24 meV/GPa. It's the crystal's change of volume at a fixed number of sites. An atom's listed neighbours are only its nearest, and may leave out bonds that are over about a tenth longer. A charged defect's values depend on where its electrons go, and have the Fermi level tied to the valence band's top unless they name the conduction band. Where a strain splits either edge, dipoles and slopes take its mean. The barrier is the saddle's energy over the lowest form's, which needn't lie beside it, and leaves out the defect's formation. The migration dipole is the saddle's less the mean over the lowest form's orientations, and a positive migration volume means that pressure raises the barrier. Under biaxial strain the crystal is a film on the named plane with a free face, and under uniaxial stress a bar along the named direction with free sides, both by linear elasticity. Slopes are for the printed orientation under each equivalent plane or direction. The series takes at each sign the one that lowers the energy most, as if the defect could turn, and does so for the form and the saddle separately, so it gives the easiest copy of this hop, which needn't be enough for long-range travel. The barrier's slopes hold only while a strain splits the lowest form's orientations by less than kT.", "notes": ["This charge needn't be the stable one at a given Fermi level.", "At a biaxial strain of +2% in r²SCAN, the saddle may have changed its form, as an atom moved 0.42 Å."], "host_crystal": {"space_group": "F-43m", "a_b_c_Å": {"r²SCAN": [5.39, 5.39, 5.39], "HSE06": [5.425, 5.425, 5.425], "PBEsol": [5.357, 5.357, 5.357]}, "volume_per_atom_Å3": {"r²SCAN": 19.58, "HSE06": 19.96, "PBEsol": 19.21}, "bulk_modulus_GPa": {"r²SCAN": 79, "HSE06": 75, "PBEsol": 79}, "elastic_constants_in_r²SCAN_GPa": {"C11": 107, "C12": 64, "C44": 50}, "band_gap_eV": {"r²SCAN": 2.71, "HSE06": 3.28, "PBEsol": 2.09}, "gap_under_pressure_meV_per_GPa": {"r²SCAN": 58.5, "HSE06": 63.2, "PBEsol": 54.6}}, "lowest_form": {"charge": -1, "net_spin_μB": 0, "structure_in_r²SCAN": {"point_group_within_0.04_Å": "-43m", "in_words": "One Cl lies between the sites, with 4 Zn at 2.36 Å.", "nearest_atoms_Å": ["Cl 0.00 0.00 0.00", "Zn 1.36 1.36 1.36", "Zn 1.36 -1.36 -1.36", "Zn -1.36 1.36 -1.36", "Zn -1.36 -1.36 1.36"]}, "Bader_charges_and_volumes_in_r²SCAN": "Cl -0.66 e and 18.1 Å³; the perfect host's S -0.97 e and 26.1 Å³; the perfect host's Zn +0.97 e and 13.1 Å³", "elastic_dipole_eV": {"r²SCAN": [13.4, 13.4, 13.4, 0.0, 0.0, 0.0], "HSE06": [12.8, 12.8, 12.8, 0.0, 0.0, 0.0], "PBEsol": [12.7, 12.7, 12.7, 0.0, 0.0, 0.0]}, "relaxation_volume_Å3": {"r²SCAN": 27.3, "HSE06": 27.3, "PBEsol": 25.9}, "relaxation_volume_with_the_Fermi_level_at_the_conduction_band_Å3": {"r²SCAN": 18.0, "HSE06": 17.1, "PBEsol": 17.1}}, "saddle": {"charge": -1, "net_spin_μB": 0, "structure_in_r²SCAN": {"point_group_within_0.04_Å": "m", "in_words": "One Cl lies between the sites, with 1 Zn at 2.17 Å. One S lies between the sites, with 3 Zn at 2.25 to 2.29 Å. A site of S, which in the perfect crystal has 4 neighbours at a mean 2.33 Å, is empty, with 2 Zn at 2.31 Å, 1 Zn at 2.49 Å and 1 Zn at 3.18 Å from its middle. The host's other largest moves are Zn by 0.85 Å, S by 0.41 Å, S by 0.40 Å and S by 0.31 Å.", "nearest_atoms_Å": ["S 0.64 -0.94 -0.94", "Cl -0.44 0.87 0.87", "Zn -1.99 1.94 1.94", "Zn -1.49 -1.44 -1.44", "Zn 1.20 1.25 -1.33", "Zn 1.20 -1.33 1.25", "S -0.27 -2.91 -2.91", "S 2.72 -2.83 0.09", "S -0.26 3.05 3.05"]}, "Bader_charges_and_volumes_in_r²SCAN": "Cl -0.70 e and 25.1 Å³; S -0.95 e and 21.6 Å³", "elastic_dipole_eV": {"r²SCAN": [11.0, 10.5, 10.5, 8.1, -4.8, -4.8], "HSE06": [10.6, 10.3, 10.3, 7.9, -4.5, -4.5], "PBEsol": [10.0, 9.6, 9.6, 7.6, -4.2, -4.2]}, "relaxation_volume_Å3": {"r²SCAN": 21.8, "HSE06": 22.2, "PBEsol": 19.8}, "relaxation_volume_with_the_Fermi_level_at_the_conduction_band_Å3": {"r²SCAN": 12.4, "HSE06": 12.1, "PBEsol": 11.0}}, "hop": {"largest_moves_between_its_ends": "Cl by (0.0, 2.7, -2.7) Å", "barrier_eV": {"r²SCAN": 0.4, "HSE06": 0.43, "PBEsol": 0.3}, "migration_dipole_eV": {"r²SCAN": [-2.4, -2.9, -2.9, 8.1, -4.8, -4.8], "HSE06": [-2.2, -2.5, -2.5, 7.9, -4.5, -4.5], "PBEsol": [-2.7, -3.1, -3.1, 7.6, -4.2, -4.2]}, "migration_volume_Å3": {"r²SCAN": -5.6, "HSE06": -5.1, "PBEsol": -6.1}, "slopes_of_the_barrier": {"meV_per_%_of_biaxial_strain": {"(0 0 1), (0 1 0)": {"r²SCAN": 19, "HSE06": 18, "PBEsol": 21}, "(1 0 0)": {"r²SCAN": 29, "HSE06": 24, "PBEsol": 30}}, "meV_per_%_of_strain_under_uniaxial_stress": {"[1 1 0], [1 0 1]": {"r²SCAN": 56, "HSE06": 53, "PBEsol": 51}, "[1 -1 0], [1 0 -1]": {"r²SCAN": -37, "HSE06": -35, "PBEsol": -30}, "[0 1 1]": {"r²SCAN": -64, "HSE06": -66, "PBEsol": -59}, "[0 1 -1]": {"r²SCAN": 94, "HSE06": 90, "PBEsol": 90}}}, "classical_rates_with_an_assumed_prefactor_of_1e13_per_s": {"at_400_°C": {"log10_of_hops_per_s": {"r²SCAN": 10.0, "HSE06": 9.8, "PBEsol": 10.7}, "factor_at_1_GPa_of_pressure": {"r²SCAN": 1.8, "HSE06": 1.7, "PBEsol": 1.9}, "range_of_the_methods_in_decades": 1.0}}}, "agreement_of_the_methods": "Each of the defect's volumes and slopes has 3 methods. Of the 11 that aren't close to zero, they agree on every sign, and their range is a median 11% of the largest size.", "series_in_r²SCAN": {"hydrostatic_pressure": {"volume_change_%": [-1.5, 0.0, 1.5], "pressure_GPa": [1.22, 0.0, -1.14], "lowest_form": {"mean_distance_from_Cl_to_its_4_nearest_Zn_Å": [2.347, 2.356, 2.366]}, "saddle": {"mean_distance_from_Cl_to_its_1_nearest_Zn_Å": [2.165, 2.167, 2.169]}, "barrier_eV": [0.357, 0.401, 0.439]}, "biaxial_strain_on_(0 0 1)_unless_another_is_named": {"strain_%": [-2.0, -1.0, 0.0, 1.0, 2.0], "stress_GPa": [-2.03, -0.98, 0.0, 0.92, 1.78], "volume_change_per_unit_strain": 0.8, "lowest_form": {"mean_distance_from_Cl_to_its_4_nearest_Zn_Å": [2.347, 2.352, 2.356, 2.362, 2.367]}, "saddle": {"plane": ["(1 0 0)", "(1 0 0)", null, "(0 0 1)", "(0 0 1)"], "mean_distance_from_Cl_to_its_1_nearest_Zn_Å": [2.171, 2.169, 2.167, 2.169, 2.173]}, "barrier_eV": [0.31, 0.364, 0.401, 0.411, 0.404]}, "uniaxial_stress_along_[1 1 0]_unless_another_is_named": {"strain_%": [-1.0, 0.0, 1.0], "stress_GPa": [-0.99, 0.0, 0.96], "volume_change_per_unit_strain": 0.41, "lowest_form": {"mean_distance_from_Cl_to_its_4_nearest_Zn_Å": [2.354, 2.356, 2.359]}, "saddle": {"direction": ["[0 1 -1]", null, "[0 1 1]"], "mean_distance_from_Cl_to_its_1_nearest_Zn_Å": [2.172, 2.167, 2.171]}, "barrier_eV": [0.304, 0.401, 0.338]}}, "run_times": ["r²SCAN relaxation and search for lower states of the perfect supercell, in the DFT code (256 atoms): 191 s on 32 vCPUs (AMD EPYC).", "r²SCAN relaxation and search for lower states, in the DFT code (257 atoms): 1,203 s on 32 vCPUs (Intel Xeon).", "r²SCAN relaxations and searches for lower states under strain of the perfect supercell, in the DFT code, 6 runs (256 atoms): 377 to 923 s each on 32 vCPUs (AMD EPYC, Intel Xeon).", "r²SCAN relaxations and searches for lower states under strain, in the DFT code (257 atoms): 1,425 s on 32 vCPUs (Intel Xeon).", "r²SCAN saddle search and search for lower states, in the DFT code (257 atoms): 793 s on 32 vCPUs (AMD EPYC).", "r²SCAN saddle searches and searches for lower states under strain, in the DFT code (257 atoms): 4,130 s on 32 vCPUs (Intel Xeon).", "HSE06 relaxation and search for lower states of the perfect supercell, in the DFT code (256 atoms): 50 s on one H200.", "HSE06 relaxation and search for lower states, in the DFT code (257 atoms): 57 s on one H100.", "HSE06 saddle search and search for lower states, in the DFT code (257 atoms): 59 s on one H100.", "PBEsol relaxation and search for lower states of the perfect supercell, in the DFT code (256 atoms): 278 s on 16 vCPUs (Intel Xeon).", "PBEsol relaxation and search for lower states, in the DFT code (257 atoms): 228 s on 16 vCPUs (Intel Xeon).", "PBEsol saddle search and search for lower states, in the DFT code (257 atoms): 769 s on 16 vCPUs (Intel Xeon)."]}